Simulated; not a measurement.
{"material": "amorphous Si₈₄Al₁₀Mg₆ oxide", "nominal_atomic_percent": {"Al": 3.46, "Mg": 2.08, "O": 65.4, "Si": 29.07}, "how_its_cells_were_made": "The learned potential PET-MAD-S 1.6 cooled 6 melts of about 101 atoms (starting temperature 4000 to 4500 K) at 89 to 99 K/ps, with its pressure corrected to DFT's, to 45% of their starting temperature, and then to 300 K in a few ps. VASP, in r²SCAN+rVV10 without spin, then relaxed each glass's atoms and volume at 0 K. Springs kept the hot anions from pairing. So fast a quench leaves more disorder than a real glass has, and the composition may really crystallise or unmix.", "cell": "Number 3 of 6. One cell's values scatter about the glass's.", "atoms_in_the_cell": {"Al": 2, "Mg": 2, "O": 65, "Si": 30}, "structure": {"method": "A learned potential's quench, last relaxed in r²SCAN+rVV10 by our DFT code.", "cubic_cell_side_angstrom": 11.338, "positions_angstrom": {"Al": [[8.69, 5.26, 7.44], [4.19, 9.08, 6.25]], "Mg": [[7.68, 2.45, 5.75], [10.86, 7.18, 7.77]], "O": [[9.01, 6.89, 8.44], [4.6, 7.64, 5.24], [10.41, 2.45, 2.56], [3.05, 3.11, 8.11], [5.61, 7.62, 0.29], [10.88, 11.33, 6.4], [10.55, 5.23, 7.26], [6.58, 7.91, 9.13], [1.58, 4.4, 6.34], [8.59, 5.08, 3.31], [0.22, 11.31, 2.35], [8.13, 1.82, 7.43], [10.87, 4.71, 4.72], [9.52, 7.14, 1.89], [6.96, 7.38, 4.31], [3.47, 0.18, 0.89], [7.24, 6.39, 6.84], [0.44, 8.64, 2.09], [3.59, 3.34, 3.79], [3.16, 5.8, 7.88], [0.48, 1.47, 4.47], [10.7, 2.61, 0.1], [5.03, 6.79, 2.69], [7.22, 9.48, 1.06], [4.62, 0.47, 3.19], [9.78, 9.45, 0.7], [5.95, 1.11, 0.39], [4.11, 2.66, 1.31], [9.97, 2.94, 9.03], [9.58, 4.66, 1.05], [10.82, 8.69, 6.74], [2.72, 8.35, 7.01], [4.79, 9.55, 1.81], [3.84, 7.83, 9.36], [2.45, 4.57, 1.76], [3.76, 1.67, 10.17], [4.21, 4.1, 6.21], [0.47, 9.72, 4.49], [9.25, 9.96, 4.89], [4.68, 5.3, 0.57], [5.32, 9.79, 10.43], [2.2, 6.39, 11.3], [8.15, 2.49, 1.19], [9.27, 6.76, 5.25], [8.48, 4.32, 5.79], [5.62, 5.03, 4.41], [1.74, 2.12, 2.31], [7.19, 5.85, 1.32], [9.18, 1.27, 4.82], [11.11, 7.33, 11.15], [7.84, 4.26, 8.51], [5.64, 2.2, 4.99], [8.41, 0.2, 0.03], [7.54, 2.21, 9.97], [8.64, 11.05, 2.61], [7.84, 8.66, 6.72], [1.15, 2.41, 9.67], [6.93, 0.07, 4.6], [2.5, 10.12, 2.94], [0.21, 4.88, 10.13], [1.21, 7.1, 8.96], [5.1, 9.43, 7.7], [10.84, 2.71, 6.47], [4.52, 10.72, 5.5], [2.93, 4.11, 10.49]], "Si": [[0.89, 9.94, 2.96], [2.96, 3.15, 2.33], [2.76, 7.34, 8.24], [5.72, 9.19, 0.55], [4.79, 3.67, 4.8], [3.1, 5.11, 0.37], [8.7, 5.75, 1.84], [3.81, 10.74, 2.26], [0.36, 1.51, 2.86], [10.57, 8.12, 1.13], [8.36, 2.75, 8.69], [9.32, 5.19, 4.71], [5.16, 8.78, 9.14], [2.72, 2.78, 9.63], [5.66, 6.36, 1.26], [4.36, 1.4, 0.31], [5.34, 0.45, 4.65], [5.44, 6.7, 4.24], [11.16, 3.26, 10.03], [7.63, 7.61, 7.99], [0.84, 6.36, 10.42], [8.54, 10.38, 1.13], [7.84, 7.44, 5.62], [7.48, 1.52, 0.05], [10.68, 1.36, 5.61], [11.33, 4.24, 6.23], [8.49, 11.2, 4.21], [10.72, 9.84, 5.7], [2.98, 4.39, 7.16], [9.67, 3.05, 1.24]]}}, "density": {"method": "The volume that VASP's r²SCAN+rVV10 gave after the learned potential's quench.", "known_error": "It was 4% from the measured density (root mean square) in 45 oxide glasses and dense films.", "g_per_cm3": 2.26}, "thermal_conductivity": {"method": "Calculated by the harmonic theory of Allen and Feldman, in r²SCAN+rVV10 without spin, by our plane-wave PAW DFT code. That relaxed the cell's atoms again at its volume, to 0.003 eV/Å, and found its force constants by perturbation theory, at 500 eV and Γ. They were interpolated to 4×4×4 wavevectors, with the long-ranged forces of the Born charges. A mode's diffusivity sums its couplings to the others by the heat flux, and we gave that sum's delta function a Gaussian's standard deviation of 1.5 meV, which is four spacings of the lower half of the modes. The modes have Bose–Einstein statistics, and the structure is frozen at every temperature. Anharmonicity, the long free paths of sound waves, any electrons' heat and a film's interfaces are left out.", "known_error": "It usually reads low, and it failed its check on films. For about 55 bulk oxide glasses at room temperature, it gave a median 0.8 of the measured value, and 0.65 to 1.1 for eight in ten. About a quarter of those were measured as diffusivities, which we multiplied by our own heat capacities. For 19 oxide and nitride films the median was 0.8 too, but that range was 0.5 to 1.6, and it predicted the changes between one laboratory's films no better than assuming none. In–Zn and In–Ga–Zn oxides read 0.45 to 0.75, and no oxide of Hf or Zr could be checked. Other temperatures are nearly unchecked, and the cold values can be much lower still, as Si₃N₄'s was at 100 K.", "at_300_k_w_per_m_k": 0.886, "along_x_y_and_z_at_300_k_w_per_m_k": [1.03, 0.819, 0.808], "by_temperature_w_per_m_k": {"100 K": 0.433, "150 K": 0.609, "200 K": 0.731, "250 K": 0.82, "300 K": 0.886, "400 K": 0.976, "500 K": 1.03, "600 K": 1.07}}, "dielectric_response": {"method": "Perturbation theory in r²SCAN+rVV10 by our DFT code, on a shifted 2×2×2 mesh, with the ions' part from the harmonic modes at Γ. One soft mode can dominate that part in a cell.", "known_error": "These weren't themselves checked against measurements. In 356 oxide cells both constants were a median 2% above those of a method in VASP, whose static constant erred by about 25% against measured oxides. That one was 1.6 to 1.8 times too high for five of nine films with much La or Zr, and only 0.4 to 0.6 of the four highest measured constants, those of Nb₂O₅, SrTa₂O₆, LaLuO₃ and a bismuth borate.", "electronic_dielectric_constant": 2.18, "static_dielectric_constant": 4.14, "mean_born_charges_e": {"Al": 2.66, "Mg": 1.99, "O": -1.61, "Si": 3.17}}, "run_times": ["r²SCAN+rVV10 relaxation, perturbation theory with a field and Allen–Feldman sums in our DFT code (99 atoms): 375 s on 16 vCPUs (AMD EPYC)."]}